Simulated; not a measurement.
{"formula": "SnP4O12", "space_group": "C2/c", "property": "electric field gradients and quadrupole couplings", "method": {"name": "r²SCAN", "program": "dft", "known_error": "In our tests on 74 crystals, 83 quadrupole couplings of various elements lay typically 10% from the measured ones, and within 25% four times in five, though small ones can be far off."}, "notes": ["The gradients are for atoms at rest. Vzz is the tensor's principal value of largest size. A coupling is the size of eQVzz/h, for the isotope's tabulated quadrupole moment Q (Stone, IAEA, INDC(NDS)-0833, 2021). A site's number counts its element's sites in the structure's order.", "Spin–orbit coupling is left out, which can move the gradients at and beside Sn. In our tests it moved some heavy elements' by next to nothing, and Bi's in Bi₂Se₃ by over half.", "The remaining notes are on the crystal's structure and ground state.", "The gap in r²SCAN is typically 20 to 30% too narrow, by our tests."], "caution": "The crystal's structure or ground state is in some doubt; see the notes after the results.", "structure": {"cell": {"a": 15.477, "b": 7.08, "c": 8.926, "beta": 124.36}, "sites": [["Sn", "4e", 0, 0.2187, 0.25], ["P", "8f", 0.1357, 0.4769, 0.127], ["P", "8f", 0.14, 0.1284, 0.6834], ["O", "8f", 0.0584, 0.0368, 0.6942], ["O", "8f", 0.0632, 0.4821, 0.4298], ["O", "8f", 0.116, 0.3082, 0.2058], ["O", "8f", 0.1284, 0.1289, 0.5038], ["O", "8f", 0.1507, 0.3434, 0.7469], ["O", "8f", 0.2489, 0.4528, 0.165]], "relaxed_in": "r²SCAN", "starting_structure": "a calculated one from the Alexandria database"}, "values": {"sites": {"Sn": {"Vzz_1e21_V_per_m2": -5.79, "asymmetry": 0.58}, "P1": {"Vzz_1e21_V_per_m2": -6.7, "asymmetry": 0.6}, "P2": {"Vzz_1e21_V_per_m2": -6.22, "asymmetry": 0.59}, "O1": {"Vzz_1e21_V_per_m2": 10.7, "asymmetry": 0.2, "Vzz_axis": "towards a neighbouring P", "isotope": "17O", "quadrupole_coupling_size_MHz": 6.61, "highest_NQR_line_MHz": 1.97}, "O2": {"Vzz_1e21_V_per_m2": 10.2, "asymmetry": 0.25, "Vzz_axis": "at 12° to its shortest bond (to P)", "isotope": "17O", "quadrupole_coupling_size_MHz": 6.33, "highest_NQR_line_MHz": 1.87}, "O3": {"Vzz_1e21_V_per_m2": 11.2, "asymmetry": 0.22, "Vzz_axis": "at 15° to its shortest bond (to P)", "isotope": "17O", "quadrupole_coupling_size_MHz": 6.93, "highest_NQR_line_MHz": 2.06}, "O4": {"Vzz_1e21_V_per_m2": 10.2, "asymmetry": 0.72, "Vzz_axis": "at 21° to its shortest bond (to P)", "isotope": "17O", "quadrupole_coupling_size_MHz": 6.34, "highest_NQR_line_MHz": 1.76}, "O5": {"Vzz_1e21_V_per_m2": 13.1, "asymmetry": 0.45, "Vzz_axis": "at 27° to its shortest bond (to P)", "isotope": "17O", "quadrupole_coupling_size_MHz": 8.14, "highest_NQR_line_MHz": 2.36}, "O6": {"Vzz_1e21_V_per_m2": 14.3, "asymmetry": 0.27, "Vzz_axis": "at 21° to its shortest bond (to P)", "isotope": "17O", "quadrupole_coupling_size_MHz": 8.82, "highest_NQR_line_MHz": 2.61}}}, "ground_state": {"method": "r²SCAN", "program": "dft", "energy_above_hull_meV_per_atom": 32, "magnetic_order": "none"}, "notes_on_the_results": {"notes": ["By Löwdin's projections, O3's p orbital along the axis of Vzz holds 1.51 electrons, and the two across it 1.79 each on average; O5's p orbital along the axis of Vzz holds 1.47 electrons, and the two across it 1.80 each on average; O6's p orbital along the axis of Vzz holds 1.47 electrons, and the two across it 1.81 each on average. These counts move charge from anions to cations, so they compare only between sites with like neighbours, and to about 0.03 electron. In our tests such counts followed large changes of a gradient, but not always those of about 10%.", "The remaining notes are on the crystal's structure and ground state.", "Another structure of this formula, one from the Materials Project in space group Pbcn, lies 13 meV per atom below the crystal."]}, "run_times": {"this_property": ["r²SCAN single point with electric field gradients (34 atoms, 120 k-points): 16 s on 16 vCPUs (Intel Xeon).", "r²SCAN single point (34 atoms, 120 k-points): 26 s on 16 vCPUs (Intel Xeon).", "Together these used 11 vCPU-minutes."]}}